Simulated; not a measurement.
{"formula": "Ba3LaO4", "space_group": "C2/m", "property": "electric field gradients and quadrupole couplings", "method": {"name": "r²SCAN", "program": "dft", "known_error": "In our tests on 74 crystals, 83 quadrupole couplings of various elements lay typically 10% from the measured ones, and within 25% four times in five, though small ones can be far off."}, "notes": ["The gradients are for atoms at rest. Vzz is the tensor's principal value of largest size. A coupling is the size of eQVzz/h, for the isotope's tabulated quadrupole moment Q (Stone, IAEA, INDC(NDS)-0833, 2021). A site's number counts its element's sites in the structure's order."], "caution": "Some of these results are doubtful; see the notes after them.", "structure": {"cell": {"a": 12.769, "b": 3.802, "c": 6.685, "beta": 100.61}, "sites": [["Ba", "2a", 0, 0, 0], ["Ba", "4i", 0.2509, 0, 0.7499], ["La", "2d", 0, 0.5, 0.5], ["O", "4i", 0.1083, 0, 0.395], ["O", "4i", 0.3815, 0, 0.1571]], "relaxed_in": "r²SCAN", "starting_structure": "a calculated one, made by putting other elements into a structure from the Materials Project or the Crystallography Open Database and relaxing it with the learned potential PET-OMat"}, "values": {"sites": {"Ba1": {"Vzz_1e21_V_per_m2": -12.7, "asymmetry": 0.59, "isotope": "137Ba", "quadrupole_coupling_size_MHz": 72.6, "highest_NQR_line_MHz": 38.4}, "Ba2": {"Vzz_1e21_V_per_m2": -6.32, "asymmetry": 0.13, "isotope": "137Ba", "quadrupole_coupling_size_MHz": 36.1, "highest_NQR_line_MHz": 18.1}, "La": {"Vzz_1e21_V_per_m2": 9.56, "asymmetry": 0.41, "Vzz_axis": "at 84° to its shortest bond (to O)", "isotope": "139La", "quadrupole_coupling_size_MHz": 47.6, "highest_NQR_line_MHz": 10.0}, "O1": {"Vzz_1e21_V_per_m2": -0.48, "asymmetry": 0.68, "isotope": "17O", "quadrupole_coupling_size_MHz": 0.297, "highest_NQR_line_MHz": 0.083}, "O2": {"Vzz_1e21_V_per_m2": -0.52, "asymmetry": 0.65, "isotope": "17O", "quadrupole_coupling_size_MHz": 0.321, "highest_NQR_line_MHz": 0.09}}}, "ground_state": {"method": "r²SCAN", "program": "dft", "energy_above_hull_meV_per_atom": 25, "magnetic_order": "none"}, "notes_on_the_results": {"notes": ["At Ba1, Ba2, O1 and O2, a coarser mesh of k-points may change the gradient by up to a quarter, or by 0.04 × 10²¹ V/m² where it is small."]}, "run_times": {"this_property": ["r²SCAN single point with electric field gradients, 2 runs (8 atoms): 13 s (1,250 k-points) and 28 s (2,940 k-points) on 16 vCPUs (AMD EPYC)."]}}